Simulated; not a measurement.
{"formula": "MgRuSb", "space_group": "P4/nmm", "property": "Bader charges", "method": {"name": "r²SCAN, with Bader's analysis of the density", "program": "our DFT code", "known_error": "In our tests on over 100 crystals, our DFT code's and VASP's mean charges of an element differed by 0.01 e in the median, and by about 0.3 e at most, in perchlorates, where our DFT code's match a calculation with all the electrons."}, "notes": ["A Bader charge is not an oxidation state: in a salt it's usually smaller, and in an alloy it also counts how the atoms share the space.", "Our own script averages the atoms' charges, and gives any maximum of the density on a bond between two like atoms of a non-metal or metalloid to those atoms.", "Electrons between the atoms, as in an electride, count as an atom's unless the density has a maximum there.", "The values leave out spin–orbit coupling."], "structure": {"origin_choice": 2, "cell": {"a": 4.357, "c": 6.179}, "sites": [["Mg", "2c", 0.25, 0.25, 0.278], ["Ru", "2a", 0.75, 0.25, 0], ["Sb", "2c", 0.25, 0.25, 0.7512]], "relaxed_in": "r²SCAN", "starting_structure": "a calculated one from the Alexandria database"}, "values": {"mean_charges_e": {"Mg": 1.58, "Ru": -1.01, "Sb": -0.57}, "mean_basin_volumes_Å3": {"Mg": 6.4, "Ru": 21.3, "Sb": 31.0}}, "ground_state": {"method": "r²SCAN", "program": "our DFT code", "energy_above_hull_meV_per_atom": 0, "magnetic_order": "none"}, "run_times": {"this_property": ["Our DFT code, r²SCAN single point with Bader charges (6 atoms, 720 k-points): 13 s on 4 vCPUs (AMD EPYC)."]}}